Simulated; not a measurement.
{"formula": "In2AsP", "space_group": "R3m", "property": "point defect", "of": {"defect": "As on P's site"}, "method": {"name": "DD-RSH-CAM supercell at one k-point, with the atoms held where r²SCAN+rVV10 left them after a search in PBEsol, and corrected for its size", "program": "VASP 6.6.1, with our DFT code for the band gap and the permittivities, and pydefect 0.10.1 for the correction", "known_error": "This sort of defect wasn't checked systematically, but donors' levels deeper than 0.1 eV were 0.4 eV from measured ones on average, and anion vacancies' 0.2 eV."}, "notes": ["An electron that might trap itself beside it wasn't sought. Only the nearest neighbours are listed, so longer bonds may be left out."], "caution": "Some of these results are doubtful; see the notes after them.", "values": {"host_band_gap_eV": 0.87, "stable_charges": [0], "transition_levels": []}, "structure": {"cell": {"a": 4.23, "c": 20.728}, "sites": [["In", "3a", 0, 0, 0], ["In", "3a", 0, 0, 0.4955], ["As", "3a", 0, 0, 0.6224], ["P", "3a", 0, 0, 0.1231]], "relaxed_in": "r²SCAN+rVV10", "starting_structure": "a calculated one from the Alexandria database"}, "ground_state": {"method": "r²SCAN+rVV10", "program": "our DFT code", "energy_above_hull_meV_per_atom": 6, "magnetic_order": "none"}, "notes_on_the_results": {"notes": ["Charges from +2 to −2 were calculated, in a supercell of 48 atoms whose images lie 11.2 Å apart. There, at one mean-value k-point, away from Γ, VASP relaxed 15 defect structures with PBEsol, and then, with r²SCAN+rVV10, the best at each charge that the defect held. A relaxation stops, often at its first step in the second functional, once it is predicted to gain under 4 meV more in the first or 8 meV in the second, and that gain is counted. One that runs out of steps may have up to 50 meV left. The size correction (after Kumagai and Oba) uses a static permittivity of 13.9 to 14.0 by axis. Across a direct gap of only 0.54 eV that permittivity may be too large, and so the correction too small.", "VASP then ran DD-RSH-CAM on one of the defect's structures and on the perfect cell, with the atoms held. Those are the states that were stable in r²SCAN or might become so, and the hybrid hasn't tested any other charge. The valence-band top is the perfect cell's highest level, moved by r²SCAN's step from its k-point to the true top, and the gap of 0.9 eV is DD-RSH-CAM's by our DFT code. DD-RSH-CAM's share of exact exchange falls from 100% at short range to 9% at long range, which is the inverse of the crystal's electronic permittivity, and is half way between at 0.4 Å.", "The defect is neutral at every Fermi level, with no level found in the gap. No positive state was found to be stable in the gap. No negative state was found to be stable in the gap.", "Counting from the valence-band top, the study from r²SCAN+rVV10's energies, in HSE06's gap of 0.8 eV, has no level in the gap.", "At a charge of 0, it has 4 In at 2.62 Å, where P had 4 In at 2.57 Å.", "Another form of this crystal is 4 meV per atom lower, so this one may be unstable to a distortion that this supercell can't hold.", "The remaining notes are on the crystal's structure and ground state.", "At its size, the gap in r²SCAN+rVV10 is typically 20 to 40% too narrow, by our tests, and can be under half the real one."]}, "run_times": {"this_property": ["Our DFT code, r²SCAN DFPT permittivity and Born charges with their ground state (4 atoms, 392 k-points, further k-points of its own for the field's response): 36 s on 16 vCPUs (AMD EPYC).", "Our DFT code, RPA@r²SCAN dielectric matrix at one q-point with its ground state (4 atoms, 4 k-points, 961 empty bands, 150 eV screening cutoff): 8 s on 16 vCPUs (AMD EPYC).", "Our DFT code, DD-RSH-CAM single point (4 atoms, 196 k-points): 30 s on 16 vCPUs (AMD EPYC).", "Our DFT code, DD-RSH-CAM's screened stand-in single point with band energies (4 atoms, 196 k-points, bands at 2 k-points): 56 s on 16 vCPUs (AMD EPYC).", "Our DFT code, r²SCAN single point, 2 runs (4 atoms): 6 s (108 k-points) and 7 s (392 k-points) on 4 vCPUs (AMD EPYC).", "Our DFT code, r²SCAN single point with band energies, 5 runs (4 atoms): from 6 s (242 k-points, bands at 19 k-points) to 13 s (242 k-points, bands at 150 k-points) on 4 vCPUs (AMD EPYC), summing to 38 s.", "Our DFT code, HSE06 single point with band energies (4 atoms, 196 k-points, bands at 2 k-points): 26 s on 16 vCPUs (AMD EPYC).", "Our DFT code, r²SCAN DFPT Γ-point phonons, permittivity and Born charges with their ground state (4 atoms, 392 k-points, further k-points of its own for the field's response): 47 s on 16 vCPUs (AMD EPYC).", "pydefect, finite-size charge corrections, 14 runs: 2 to 4 s each on 4 vCPUs (AMD EPYC), summing to 36 s.", "Its runs, timed or not, include those on the perfect crystal, and the semilocal search for the defect's structures."]}}